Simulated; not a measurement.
{"formula": "Ca6Bi2AsP", "space_group": "P2_1/c", "property": "spin–orbit splittings at the band edges", "method": {"name": "r²SCAN with spin–orbit coupling", "program": "dft", "known_error": "In our tests on 11 semiconductors with no atom heavier than tellurium, r²SCAN's split-off energies were typically 5% under the measured ones (in Carrier and Wei, arXiv:cond-mat/0403409), while its gaps are usually too narrow, and its spin splittings have had only one test against measurement (Sakano et al., arXiv:1205.3005)."}, "notes": ["The bands, and so the gap, were made self-consistent with spin–orbit coupling, with no atom moved.", "The crystal has an inversion, which with time reversal keeps every level twofold, so no band's spins are split.", "The remaining notes are on the crystal's structure and ground state.", "Without spin–orbit coupling, the gap in r²SCAN+rVV10 of a compound of Pb, Bi or Po can be far wider than the real one, as it is in PbTe and Bi₂Te₃.", "With spin–orbit coupling a gap in r²SCAN+rVV10 is usually too narrow, so it needn't be nearer the real one than the gap without."], "caution": "Some of these results are doubtful; see the notes after them.", "structure": {"cell": {"a": 7.514, "b": 7.875, "c": 13.065, "beta": 125.12}, "sites": [["Ca", "4e", 0.1447, 0.0444, 0.2525], ["Ca", "4e", 0.2504, 0.6944, 0.054], ["Ca", "4e", 0.3635, 0.1993, 0.0547], ["Bi", "4e", 0.2678, 0.0653, 0.7499], ["As", "2a", 0, 0, 0], ["P", "2d", 0.5, 0, 0.5]], "relaxed_in": "r²SCAN+rVV10", "starting_structure": "a calculated one from the Alexandria database"}, "values": {"r²SCAN_gap_without_the_coupling_eV": 1.34, "r²SCAN_gap_with_the_coupling_eV": 1.06, "valence_top_at": "Γ", "conduction_bottom_at": "Γ", "valence_spin_splitting_meV": 0, "valence_spin_splitting_coefficient_α_eV_Å": 0, "conduction_spin_splitting_meV": 0, "conduction_spin_splitting_coefficient_α_eV_Å": 0}, "ground_state": {"method": "r²SCAN+rVV10", "program": "dft", "energy_above_hull_meV_per_atom": 6, "magnetic_order": "none"}, "notes_on_the_results": {"notes": ["Without the coupling, the valence edge at Γ has three levels within 236 meV. With it, the second pair of levels there lies 123 meV lower than the first, and the third 452 meV lower. The closest fit to one threefold level has a split-off energy of 345 meV. That doesn't count as a value, since without the coupling another level lies only 204 meV beyond them, and may be among those pairs.", "Without the coupling, the conduction edge isn't a threefold level that lies clear of the other bands, so it gets no split-off energy."]}, "run_times": {"this_property": ["r²SCAN single point (20 atoms, 18 k-points): 19 s on 4 vCPUs (AMD EPYC).", "r²SCAN single point (20 atoms, 72 k-points): 20 s on 16 vCPUs (AMD EPYC).", "r²SCAN single point with band energies (20 atoms, 18 k-points, bands at 53 k-points): 23 s on 16 vCPUs (AMD EPYC).", "r²SCAN single point with band energies (20 atoms, 18 k-points, bands at 5 k-points): 26 s on 4 vCPUs (AMD EPYC).", "r²SCAN+SOC single point with band energies (20 atoms, 18 k-points, with a search for the band edges over many further k-points): 36 s on 16 vCPUs (AMD EPYC).", "Together these used 24 vCPU-minutes."]}}